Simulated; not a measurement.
{"material": "amorphous SiO₂/largely crystalline HfO₂ with an oxide layer of 75% Pm and 25% W", "family": "dipole layers between amorphous silica and largely crystalline hafnia", "design": {"dopant": "W", "codopant": "Pm", "share": 75}, "added_cations_1e14_per_cm2": {"Pm": 5.44, "W": 1.81}, "method": "Learned potentials made this structure. NEP89 quenched the two films, and PET-MAD relaxed them, and then, with every mass set to 25 u, melted the middle of the stack at 5000 K, held it at 3200 K for 4.5 ps, cooled it to 1400 K in 9 ps and then to 100 K, and relaxed it. r²SCAN in our DFT code at 500 eV (PAW, Γ point, dipole correction) then relaxed it for up to 12 steps, towards 0.12 eV/Å. Atoms tagged 0 stayed where the potentials put them, and those tagged 2 moved as one body. The undoped stacks' and crystalline oxides' values were calculated beforehand in our DFT code, with the same PAW files. A threshold shift is the vacuum step of a blank, which is the same stack with a layer of HfO₂, less this stack's. The learned potential is poor for open 4f shells, so it melted La in place of Pm, and only the DFT relaxation tells the two apart. There Pm is trivalent, with its 4f electrons held in the core, so their levels are left out of the gap.", "check_against_measurements": "This method missed its check: for six elements, differences between mean shifts were 0.32 V off, where 0.25 was allowed and predicting no change gives 0.44. That supports a large change's direction, and not its size. The other quantities are unchecked. No measured shift was compared for Pm. No measured shift was compared for W.", "limits": "There is no silicon channel, gate metal or fixed charge, and the layer was put at the interface by hand. The potentials have no explicit long-range electrostatics. PET-MAD's energies favour large dipoles more than r²SCAN's do, so it probably exaggerates differences between layers. The slab's free faces can set its gap. The melt's height is fixed by an assumed volume for each oxide, which the added thickness mostly repeats.", "note": "This is one small glass. Its step scatters from glass to glass by 0.6 to 1.2 V, depending on the layer, so only the mean of many is a prediction. A state's shares are as our DFT code divides it among the atoms, and another division would give other shares.", "caution": "Some of these results are doubtful; see the notes after them.", "zero_of_the_shifts": "The blank only adds HfO₂ to HfO₂, which should shift nothing, yet its vacuum step lies 0.26 ± 0.05 V from that of the stack with no layer, for an unknown cause. So the zero of these shifts is unsure by about that much, and those from the blank were mostly more negative than the measured ones.", "threshold_shift_of_all_cells_V": {"mean": -0.418, "standard_error": 0.075, "cells": 128, "mean_from_the_stack_with_no_layer": -0.153}, "r2SCAN": {"vacuum_step_hafnia_less_silica_eV": -0.55, "slab_gap_eV": 3.087, "highest_filled_state_shares": {"O": 0.95, "Si": 0.0, "Hf": 0.05, "Pm": 0.0, "W": 0.0}, "lowest_empty_state_shares": {"O": 0.41, "Si": 0.02, "Hf": 0.02, "Pm": 0.03, "W": 0.52}, "threshold_shift_V": -0.366, "largest_force_left_eV_per_angstrom": 0.111, "dopants": {"Pm": {"effective_coordination_number": 5.18, "oxygen_bond_angstrom": 2.364, "share_of_its_oxygens_on_Si": 0.32, "share_of_its_oxygens_on_Hf": 0.56}, "W": {"effective_coordination_number": 4.55, "oxygen_bond_angstrom": 1.851, "share_of_its_oxygens_on_Si": 0.1, "share_of_its_oxygens_on_Hf": 0.7}}, "Si_O_Si_bridges": 44, "oxygens_on_one_Si": 8, "O_O_bonds": 0}, "structure_from_the_learned_potentials": {"cell_angstrom": [10.5, 10.5, 30.0], "elements": "O O O O O O O O O O Si O O Si O Si O Si Si Si O O Si O Si Si O O O O O O O O O Si Si Si Si O O O O Si Si Si Si O O O O O O Si O Si Si Si O Si Si O O O Si O O O O O O O O O Hf O O Hf O O O O Hf Hf O Hf Hf O O O O O O O Hf Hf Hf O O O Hf O O O O Hf O O O O O Hf Hf O O O O Hf O O O Hf Hf O O Hf Hf O O O Hf O Hf O O Hf Hf O Hf O Hf O O O O Pm O O Pm W O O Pm Pm O W O Pm O O O O O Pm O O O", "tags": "11111101011001100110110011000111111010000000110010101101010001010100000021221212222211112112111112211221111222121222221121212211222221111121221111111111111111111111111", "positions_angstrom": [[1.239, 3.563, 13.146], [2.641, 7.052, 13.2], [9.724, 10.004, 11.123], [1.504, 0.391, 9.952], [10.234, 4.489, 10.999], [9.092, 3.245, 13.123], [4.453, 9.65, 6.979], [0.916, 9.104, 13.029], [8.537, 1.467, 6.531], [8.865, 6.564, 11.376], [4.065, 7.144, 12.443], [7.376, 3.233, 5.218], [0.946, 4.693, 7.22], [5.072, 4.788, 13.933], [5.586, 0.211, 10.808], [6.876, 3.673, 9.141], [5.668, 2.308, 6.743], [9.884, 9.658, 12.718], [1.574, 1.954, 10.387], [7.638, 4.477, 6.259], [7.633, 4.595, 10.219], [6.964, 2.117, 9.69], [7.037, 1.801, 6.003], [3.736, 7.984, 9.038], [2.752, 2.979, 12.821], [10.483, 10.285, 9.73], [4.227, 7.091, 6.632], [0.634, 2.072, 6.811], [2.06, 8.692, 7.113], [8.955, 8.41, 13.131], [5.129, 6.374, 13.418], [4.231, 6.443, 10.982], [3.159, 1.613, 13.629], [0.26, 2.056, 11.34], [0.165, 6.51, 13.437], [10.15, 5.696, 7.243], [9.052, 6.805, 13.005], [1.544, 3.213, 7.549], [5.978, 0.838, 9.39], [6.539, 0.26, 5.626], [0.088, 8.867, 8.945], [5.784, 6.479, 8.608], [7.687, 3.846, 7.757], [4.573, 2.698, 7.868], [5.8, 9.354, 11.706], [4.995, 7.267, 9.79], [0.469, 8.68, 7.363], [9.09, 5.178, 6.118], [6.093, 8.221, 10.532], [5.279, 3.87, 8.783], [6.757, 9.842, 12.852], [10.352, 9.984, 6.587], [2.829, 2.488, 11.284], [1.253, 7.704, 13.777], [9.738, 0.863, 8.718], [10.348, 3.38, 12.191], [5.798, 6.813, 7.001], [9.078, 5.387, 10.288], [4.536, 1.378, 8.824], [9.944, 0.983, 7.117], [3.575, 8.362, 7.449], [8.141, 6.024, 14.03], [6.461, 5.6, 6.172], [4.43, 8.718, 12.373], [6.073, 9.755, 6.842], [6.229, 3.738, 13.666], [9.519, 5.755, 8.736], [6.605, 8.215, 6.69], [3.15, 3.108, 7.208], [6.627, 10.364, 8.258], [1.504, 2.949, 9.136], [10.481, 7.232, 6.846], [4.605, 1.258, 22.965], [1.34, 7.798, 15.386], [1.102, 7.979, 24.355], [1.1, 9.233, 22.772], [7.623, 9.636, 18.628], [6.351, 5.395, 23.254], [6.33, 3.52, 17.265], [1.105, 6.508, 22.967], [6.351, 4.02, 24.725], [8.098, 9.235, 22.772], [9.852, 5.396, 23.254], [4.604, 2.728, 24.356], [6.26, 5.103, 21.156], [1.155, 3.708, 20.665], [8.059, 3.852, 20.708], [4.691, 5.016, 18.967], [8.102, 6.511, 22.964], [9.08, 7.859, 19.688], [7.996, 5.209, 19.197], [1.105, 3.982, 22.775], [9.128, 6.741, 17.237], [6.552, 7.273, 17.734], [9.865, 6.158, 19.166], [10.23, 1.005, 19.404], [2.93, 1.03, 19.546], [2.854, 1.58, 24.782], [2.852, 4.021, 24.733], [10.091, 3.661, 16.015], [1.524, 8.834, 17.244], [9.847, 1.582, 24.782], [2.854, 6.832, 24.782], [7.393, 8.859, 15.926], [3.366, 8.126, 17.253], [4.354, 3.76, 17.114], [9.719, 2.685, 20.558], [6.352, 9.272, 24.73], [8.102, 1.263, 22.956], [4.602, 6.51, 22.963], [2.935, 2.545, 21.032], [9.85, 0.145, 23.255], [2.764, 6.193, 18.977], [6.351, 6.829, 24.781], [9.852, 6.831, 24.78], [4.608, 9.234, 22.77], [4.599, 3.983, 22.774], [2.852, 0.146, 23.254], [1.109, 7.377, 18.579], [9.865, 9.326, 17.025], [1.101, 1.258, 22.972], [4.734, 9.21, 20.63], [4.604, 7.979, 24.354], [1.015, 4.936, 19.078], [2.852, 9.272, 24.723], [8.102, 2.729, 24.351], [4.6, 3.683, 20.611], [6.463, 2.71, 20.276], [8.102, 3.987, 22.769], [6.357, 1.578, 24.779], [8.101, 7.98, 24.356], [9.85, 4.023, 24.726], [6.354, 0.143, 23.254], [4.199, 7.426, 19.787], [9.597, 10.471, 20.993], [6.148, 6.382, 19.494], [8.013, 9.216, 20.701], [4.237, 9.995, 15.032], [1.102, 2.731, 24.359], [6.38, 10.424, 21.092], [2.853, 5.393, 23.259], [9.847, 9.273, 24.727], [1.384, 10.31, 18.723], [4.158, 2.56, 18.821], [1.901, 0.277, 16.11], [5.089, 7.786, 15.891], [6.463, 7.88, 20.753], [2.846, 5.125, 20.892], [6.467, 1.367, 18.231], [8.287, 8.401, 17.364], [4.98, 5.111, 15.532], [3.673, 4.216, 13.279], [9.858, 1.304, 15.819], [1.318, 4.838, 15.504], [2.896, 5.284, 17.206], [3.389, 1.015, 15.39], [1.278, 2.261, 19.194], [7.827, 4.298, 15.582], [9.872, 5.221, 21.08], [3.062, 10.324, 21.124], [8.943, 1.445, 18.04], [4.738, 1.588, 16.454], [9.524, 0.429, 13.614], [7.366, 1.585, 13.139], [2.794, 2.95, 15.851], [7.772, 1.878, 15.337], [4.555, 10.388, 18.993]]}, "structure_after_r2SCAN": {"cell_angstrom": [10.5, 10.5, 30.0], "elements": "O O O O O O O O O O Si O O Si O Si O Si Si Si O O Si O Si Si O O O O O O O O O Si Si Si Si O O O O Si Si Si Si O O O O O O Si O Si Si Si O Si Si O O O Si O O O O O O O O O Hf O O Hf O O O O Hf Hf O Hf Hf O O O O O O O Hf Hf Hf O O O Hf O O O O Hf O O O O O Hf Hf O O O O Hf O O O Hf Hf O O Hf Hf O O O Hf O Hf O O Hf Hf O Hf O Hf O O O O Pm O O Pm W O O Pm Pm O W O Pm O O O O O Pm O O O", "tags": "11111101011001100110110011000111111010000000110010101101010001010100000021221212222211112112111112211221111222121222221121212211222221111121221111111111111111111111111", "positions_angstrom": [[1.359, 3.572, 13.075], [2.671, 6.941, 13.123], [9.72, 9.999, 11.107], [1.525, 0.37, 9.91], [10.243, 4.454, 10.972], [9.187, 3.18, 13.111], [4.453, 9.65, 6.979], [0.949, 8.989, 12.902], [8.537, 1.467, 6.531], [8.869, 6.553, 11.343], [4.092, 7.104, 12.38], [7.376, 3.233, 5.218], [0.946, 4.693, 7.22], [5.241, 4.754, 13.786], [5.567, 0.197, 10.788], [6.876, 3.673, 9.141], [5.668, 2.308, 6.743], [9.92, 9.587, 12.684], [1.632, 1.928, 10.356], [7.638, 4.477, 6.259], [7.636, 4.59, 10.214], [6.97, 2.113, 9.676], [7.037, 1.801, 6.003], [3.736, 7.984, 9.038], [2.869, 2.955, 12.728], [10.49, 10.284, 9.722], [4.227, 7.091, 6.632], [0.634, 2.072, 6.811], [2.06, 8.692, 7.113], [8.986, 8.355, 13.128], [5.219, 6.358, 13.301], [4.24, 6.402, 10.925], [3.248, 1.527, 13.448], [0.348, 2.025, 11.345], [0.171, 6.398, 13.344], [10.15, 5.696, 7.243], [9.051, 6.747, 12.975], [1.544, 3.213, 7.549], [5.978, 0.838, 9.39], [6.539, 0.26, 5.626], [0.088, 8.867, 8.945], [5.784, 6.479, 8.608], [7.687, 3.846, 7.757], [4.573, 2.698, 7.868], [5.806, 9.351, 11.684], [5.002, 7.272, 9.777], [0.469, 8.68, 7.363], [9.09, 5.178, 6.118], [6.107, 8.216, 10.515], [5.279, 3.87, 8.783], [6.781, 9.856, 12.806], [10.352, 9.984, 6.587], [2.914, 2.499, 11.182], [1.266, 7.591, 13.66], [9.738, 0.863, 8.718], [10.427, 3.36, 12.164], [5.798, 6.813, 7.001], [9.087, 5.367, 10.279], [4.536, 1.378, 8.824], [9.944, 0.983, 7.117], [3.575, 8.362, 7.449], [8.122, 5.962, 13.973], [6.461, 5.6, 6.172], [4.433, 8.686, 12.329], [6.073, 9.755, 6.842], [6.368, 3.66, 13.531], [9.519, 5.755, 8.736], [6.605, 8.215, 6.69], [3.15, 3.108, 7.208], [6.627, 10.364, 8.258], [1.504, 2.949, 9.136], [10.481, 7.232, 6.846], [4.685, 1.174, 22.633], [1.347, 7.68, 15.26], [1.183, 7.895, 24.022], [1.18, 9.149, 22.439], [7.599, 9.6, 18.289], [6.432, 5.31, 22.922], [6.433, 3.436, 17.015], [1.185, 6.423, 22.635], [6.431, 3.936, 24.392], [8.179, 9.151, 22.44], [9.932, 5.312, 22.922], [4.685, 2.643, 24.024], [6.346, 5.0, 20.839], [1.256, 3.688, 20.322], [8.141, 3.762, 20.381], [4.765, 4.96, 18.648], [8.182, 6.426, 22.632], [9.028, 7.814, 19.207], [8.07, 5.123, 18.886], [1.186, 3.898, 22.442], [9.18, 6.648, 16.904], [6.585, 7.16, 17.457], [9.921, 6.095, 18.831], [10.313, 0.979, 19.184], [3.003, 0.974, 19.241], [2.934, 1.496, 24.45], [2.932, 3.937, 24.401], [10.144, 3.553, 15.884], [1.583, 8.774, 17.03], [9.928, 1.497, 24.45], [2.935, 6.747, 24.45], [7.376, 8.734, 15.675], [3.383, 7.931, 17.096], [4.466, 3.696, 16.858], [9.838, 2.63, 20.326], [6.432, 9.187, 24.398], [8.183, 1.179, 22.624], [4.683, 6.426, 22.631], [3.013, 2.482, 20.721], [9.93, 0.061, 22.923], [2.848, 6.199, 18.612], [6.431, 6.745, 24.449], [9.933, 6.747, 24.448], [4.689, 9.15, 22.437], [4.68, 3.898, 22.441], [2.932, 0.061, 22.922], [1.133, 7.367, 18.371], [9.891, 9.289, 16.728], [1.182, 1.174, 22.639], [4.81, 9.144, 20.306], [4.684, 7.895, 24.022], [1.089, 4.906, 18.71], [2.933, 9.188, 24.391], [8.183, 2.645, 24.018], [4.675, 3.617, 20.292], [6.562, 2.621, 19.934], [8.183, 3.903, 22.436], [6.437, 1.494, 24.447], [8.182, 7.896, 24.023], [9.931, 3.939, 24.394], [6.435, 0.058, 22.922], [4.3, 7.339, 19.534], [9.68, 10.361, 20.695], [6.225, 6.309, 19.22], [8.056, 9.167, 20.358], [4.204, 9.836, 14.931], [1.183, 2.647, 24.027], [6.453, 10.366, 20.757], [2.934, 5.309, 22.927], [9.928, 9.188, 24.395], [1.428, 10.265, 18.479], [4.264, 2.488, 18.531], [1.904, 0.26, 15.914], [5.186, 7.656, 15.713], [6.552, 7.812, 20.471], [2.931, 5.062, 20.559], [6.518, 1.303, 17.958], [8.349, 8.328, 17.086], [5.179, 5.11, 15.376], [3.83, 4.167, 13.161], [9.916, 1.253, 15.735], [1.383, 4.694, 15.345], [2.98, 5.218, 16.88], [3.445, 0.916, 15.202], [1.362, 2.236, 18.866], [7.942, 4.166, 15.418], [9.952, 5.18, 20.74], [3.142, 10.253, 20.797], [8.973, 1.372, 17.873], [4.842, 1.518, 16.186], [9.608, 0.369, 13.584], [7.513, 1.51, 13.137], [2.856, 2.877, 15.626], [7.832, 1.777, 15.263], [4.626, 10.331, 18.667]]}, "notes_on_the_results": {"known_limit": "Where our DFT code holds a lanthanide's 4f shell in the core, it uses pslibrary's PAW files with an added f projector. That projector was set by agreement with VASP, so a repeat in VASP isn't wholly independent. "}, "run_times": ["melt and quench of 2 cells with the learned potential PET-MAD, 64 runs (167 atoms): 3,200 to 5,192 s each on 4 vCPUs (AMD EPYC, Intel Xeon).", "r²SCAN relaxation in our DFT code, 128 runs (167 atoms): 168 to 844 s each on 16 vCPUs (AMD EPYC, Intel Xeon).", "HSE06 single point in our DFT code, 4 runs (167 atoms): 476 to 1,114 s each on 16 vCPUs (AMD EPYC, Intel Xeon)."]}